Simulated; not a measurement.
{"formula": "Na2C2O4N8·3H2O", "space_group": "C2", "property": "spin–orbit splittings at the band edges", "method": {"name": "r²SCAN with spin–orbit coupling", "program": "dft", "known_error": "In our tests on 11 semiconductors with no atom heavier than tellurium, r²SCAN's split-off energies were typically 5% under the measured ones (in Carrier and Wei, arXiv:cond-mat/0403409), while its gaps are usually too narrow, and its spin splittings have had only one test against measurement (Sakano et al., arXiv:1205.3005)."}, "notes": ["The bands, and so the gap, were made self-consistent with spin–orbit coupling, with no atom moved.", "Coordinates of k are in the reciprocal axes of the conventional cell.", "The remaining notes are on the crystal's structure and ground state.", "The gap in r²SCAN is typically 20 to 30% too narrow, by our tests."], "values": {"r²SCAN_gap_without_the_coupling_eV": 1.8, "r²SCAN_gap_with_the_coupling_eV": 1.8, "valence_top_at": "zone-boundary point k = (0, 1, 0)", "conduction_bottom_at": "zone-boundary point k = (0, 1, 0)", "valence_spin_splitting_meV": 0, "valence_spin_splitting_coefficient_α_eV_Å": "under 0.05", "conduction_spin_splitting_meV": 0, "conduction_spin_splitting_coefficient_α_eV_Å": "under 0.05"}, "structure": {"cell": {"a": 8.803, "b": 12.433, "c": 6.102, "beta": 129.2}, "sites": [["Na", "4c", 0.2286, 0, 0.5855], ["C", "4c", 0.1064, 0.2753, 0.4206], ["O", "2a", 0, 0.5868, 0], ["O", "4c", 0.0937, 0.9613, 0.8202], ["O", "4c", 0.1599, 0.7394, 0.8611], ["O", "4c", 0.2474, 0.1152, 0.2826], ["N", "4c", 0.0524, 0.3721, 0.4602], ["N", "4c", 0.0564, 0.1808, 0.4633], ["N", "4c", 0.2097, 0.2928, 0.3265], ["N", "4c", 0.2353, 0.7123, 0.7481], ["H", "4c", 0.0571, 0.6347, 0.9425], ["H", "4c", 0.1342, 0.8866, 0.8726], ["H", "4c", 0.1565, 1.0028, 0.9919]], "relaxed_in": "r²SCAN", "starting_structure": "a measured one from the Crystallography Open Database"}, "ground_state": {"method": "r²SCAN", "program": "dft", "energy_above_hull_meV_per_atom": 477, "magnetic_order": "none"}, "notes_on_the_results": {"notes": ["Without the coupling, neither edge is a threefold level that lies clear of the other bands, so no split-off energy is given.", "Spins at the valence edge: the band's two branches lie within 1 meV of each other. Near the zone-boundary point k = (0, 1, 0) they have no splitting that is linear in k, or one with a coefficient under 0.05 eV Å.", "Spins at the conduction edge: the band's two branches lie within 1 meV of each other. Near the zone-boundary point k = (0, 1, 0) they have no splitting that is linear in k, or one with a coefficient under 0.05 eV Å."]}, "run_times": {"this_property": ["r²SCAN+SOC single point with band energies (25 atoms, 36 k-points, with a search for the band edges over many further k-points): 39 s on 16 vCPUs (AMD EPYC)."]}}